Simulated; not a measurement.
{"material": "amorphous SiO₂/largely crystalline HfO₂ with an oxide layer of 50% Mg and 50% W", "family": "dipole layers between amorphous silica and largely crystalline hafnia", "design": {"dopant": "Mg", "codopant": "W", "share": 50}, "added_cations_1e14_per_cm2": {"Mg": 3.63, "W": 3.63}, "method": "Learned potentials made this structure. NEP89 quenched the two films, and PET-MAD relaxed them, and then, with every mass set to 25 u, melted the middle of the stack at 5000 K, held it at 3200 K for 4.5 ps, cooled it to 1400 K in 9 ps and then to 100 K, and relaxed it. r²SCAN at 500 eV (PAW, Γ point, dipole correction) then relaxed it for up to 12 steps, towards 0.12 eV/Å. Atoms tagged 0 stayed where the potentials put them, and those tagged 2 moved as one body. The undoped stacks' and crystalline oxides' values were calculated beforehand in the DFT code, with the same PAW files. A threshold shift is the vacuum step of a blank, which is the same stack with a layer of HfO₂, less this stack's.", "check_against_measurements": "This method missed its check: for six elements, differences between mean shifts were 0.32 V off, where 0.25 was allowed and predicting no change gives 0.44. That supports a large change's direction, and not its size. The other quantities are unchecked. No measured shift was compared for W.", "limits": "There is no silicon channel, gate metal or fixed charge, and the layer was put at the interface by hand. The potentials have no explicit long-range electrostatics. PET-MAD's energies favour large dipoles more than r²SCAN's do, so it probably exaggerates differences between layers. The slab's free faces can set its gap. The melt's height is fixed by an assumed volume for each oxide, which the added thickness mostly repeats.", "note": "This is one small glass. Its step scatters from glass to glass by 0.6 to 1.2 V, depending on the layer, so only the mean of many is a prediction. A state's shares are as the DFT code divides it among the atoms, and another division would give other shares.", "zero_of_the_shifts": "The blank only adds HfO₂ to HfO₂, which should shift nothing, yet its vacuum step lies 0.26 ± 0.05 V from that of the stack with no layer, for an unknown cause. So the zero of these shifts is unsure by about that much, and those from the blank were mostly more negative than the measured ones. This layer's mean shift is negative from the blank and positive from the stack with no layer, so the calculation doesn't show which way it moves a threshold.", "threshold_shift_of_all_cells_V": {"mean": -0.218, "standard_error": 0.084, "cells": 128, "mean_from_the_stack_with_no_layer": 0.047}, "r2SCAN": {"vacuum_step_hafnia_less_silica_eV": -2.412, "slab_gap_eV": 2.688, "highest_filled_state_shares": {"Si": 0.03, "O": 0.96, "Hf": 0.01, "Mg": 0.0, "W": 0.0}, "lowest_empty_state_shares": {"Si": 0.0, "O": 0.36, "Hf": 0.04, "Mg": 0.01, "W": 0.58}, "threshold_shift_V": 0.56, "largest_force_left_eV_per_angstrom": 0.09, "dopants": {"Mg": {"effective_coordination_number": 4.33, "oxygen_bond_angstrom": 2.033, "share_of_its_oxygens_on_Si": 0.12, "share_of_its_oxygens_on_Hf": 0.69}, "W": {"effective_coordination_number": 4.91, "oxygen_bond_angstrom": 1.864, "share_of_its_oxygens_on_Si": 0.29, "share_of_its_oxygens_on_Hf": 0.43}}, "Si_O_Si_bridges": 41, "oxygens_on_one_Si": 14, "O_O_bonds": 0}, "structure_from_the_learned_potentials": {"cell_angstrom": [10.5, 10.5, 29.0], "elements": "Si Si Si O O O O O Si O O O O O O O O O Si O Si O O O Si O O O O O Si O Si O O Si Si O Si Si Si O O O Si O O O Si O O Si O Si Si O O O O O O O O Si O O O Si Si O Si Si Hf O O Hf Hf O Hf O O O O O O Hf O Hf O Hf Hf O O Hf Hf O O O O Hf O O Hf O O O O Hf Hf Hf O Hf O O O O O Hf O O O O O Hf O Hf Hf O Hf O O O Hf O Hf O O O O O Hf O O O O O O O O O O Mg O Mg Mg O O W O O O W W W O O O Mg", "tags": "101000110010010110110100101010110101100011110110011011010001100101011000122122212221121222221212122211121121112211112121112121221111222221211121111111111111111111111111", "positions_angstrom": [[3.412, 9.3, 12.461], [5.356, 6.507, 5.729], [5.666, 1.423, 9.044], [4.18, 5.397, 5.568], [1.628, 4.806, 5.496], [1.114, 8.47, 7.663], [4.883, 1.965, 10.359], [5.692, 6.528, 12.155], [8.049, 5.33, 5.941], [6.78, 2.412, 8.394], [0.349, 1.6, 12.882], [6.089, 2.103, 5.877], [2.906, 4.525, 7.792], [2.937, 2.017, 12.166], [0.042, 10.028, 5.864], [9.155, 1.378, 9.824], [3.553, 7.993, 11.501], [6.75, 5.894, 5.136], [2.888, 5.609, 9.057], [4.499, 10.422, 12.011], [1.043, 8.726, 6.071], [5.418, 7.753, 9.73], [2.514, 9.02, 5.512], [9.442, 9.755, 8.197], [0.164, 1.732, 9.353], [4.476, 9.098, 7.415], [1.945, 10.068, 12.337], [7.927, 3.803, 6.449], [9.261, 8.696, 13.823], [8.487, 1.21, 6.646], [0.215, 4.537, 10.089], [1.191, 1.057, 10.396], [0.017, 8.71, 8.821], [10.337, 4.116, 11.591], [3.513, 2.834, 5.855], [1.61, 1.108, 11.939], [8.038, 0.394, 10.547], [0.571, 7.324, 5.41], [4.574, 1.642, 6.228], [4.758, 7.742, 8.249], [4.48, 1.55, 11.879], [0.66, 8.895, 10.274], [6.683, 0.225, 9.585], [5.485, 2.178, 12.995], [0.358, 5.767, 5.849], [0.661, 3.244, 9.31], [9.728, 8.258, 16.518], [5.62, 6.753, 7.312], [9.351, 6.058, 8.375], [1.447, 5.579, 9.851], [9.238, 4.966, 9.527], [4.083, 9.208, 5.834], [3.987, 5.57, 10.301], [9.44, 4.95, 12.652], [9.804, 0.37, 7.068], [9.553, 7.437, 9.125], [4.896, 7.964, 5.11], [0.142, 5.61, 7.47], [4.504, 1.344, 7.833], [8.678, 9.534, 11.132], [6.353, 3.436, 16.584], [0.369, 1.413, 7.773], [4.37, 0.25, 5.41], [4.664, 6.931, 10.952], [9.456, 5.36, 5.114], [9.946, 4.179, 14.014], [3.315, 7.041, 8.415], [9.853, 7.892, 18.073], [6.982, 1.561, 13.29], [8.207, 6.273, 7.261], [3.06, 4.377, 6.169], [7.349, 2.369, 6.858], [8.07, 9.525, 15.147], [9.846, 5.279, 23.834], [6.349, 8.086, 23.889], [9.88, 2.542, 18.068], [1.1, 9.237, 23.458], [9.848, 0.029, 23.835], [8.097, 3.986, 23.463], [8.425, 3.732, 18.78], [1.098, 7.767, 22.068], [1.096, 5.243, 21.876], [2.847, 5.279, 23.83], [9.872, 9.268, 19.073], [2.84, 6.519, 20.175], [2.848, 1.403, 22.36], [1.156, 1.444, 18.265], [8.1, 9.236, 23.463], [6.345, 2.836, 23.89], [6.347, 1.4, 22.365], [1.097, 3.987, 23.458], [8.095, 2.515, 22.076], [2.735, 3.931, 19.954], [2.849, 6.653, 22.36], [7.956, 5.351, 19.802], [4.606, 10.492, 21.877], [8.087, 1.241, 18.151], [2.849, 8.089, 23.885], [4.603, 5.243, 21.878], [4.598, 3.987, 23.46], [3.541, 8.812, 13.984], [9.377, 3.033, 16.256], [1.107, 0.115, 19.741], [8.098, 7.766, 22.074], [6.612, 9.246, 19.716], [6.878, 0.26, 14.232], [8.097, 5.24, 21.88], [4.6, 10.196, 19.687], [10.157, 8.433, 11.989], [6.394, 2.466, 18.57], [4.6, 7.767, 22.072], [9.846, 1.401, 22.363], [3.353, 6.081, 13.855], [2.894, 1.074, 20.278], [2.529, 9.284, 19.351], [6.25, 6.492, 20.093], [8.097, 10.491, 21.88], [6.523, 7.841, 18.187], [6.347, 5.277, 23.837], [0.704, 4.154, 18.093], [9.838, 1.227, 20.216], [3.4, 4.306, 15.885], [1.096, 10.492, 21.876], [1.186, 5.302, 19.702], [9.851, 8.088, 23.886], [8.153, 0.01, 19.733], [4.602, 9.237, 23.46], [1.096, 2.516, 22.069], [2.845, 7.638, 18.199], [5.673, 5.194, 14.77], [6.473, 1.22, 20.253], [9.854, 5.893, 20.331], [6.349, 6.65, 22.364], [4.598, 2.517, 22.07], [9.847, 6.652, 22.362], [6.348, 0.027, 23.839], [2.849, 0.029, 23.828], [1.157, 7.902, 13.398], [2.846, 2.839, 23.884], [4.643, 8.521, 18.441], [4.438, 4.991, 19.787], [4.771, 1.102, 18.352], [9.848, 2.838, 23.887], [8.192, 5.956, 14.932], [9.522, 0.627, 15.136], [0.781, 7.079, 18.424], [1.129, 2.521, 15.31], [6.242, 3.966, 19.933], [2.81, 7.951, 16.294], [7.791, 5.03, 12.613], [7.57, 1.275, 11.823], [1.366, 4.382, 16.038], [8.482, 7.028, 18.522], [9.902, 7.08, 14.883], [2.992, 2.333, 18.726], [8.024, 2.574, 14.036], [6.739, 7.92, 14.225], [10.096, 2.208, 14.5], [6.087, 6.089, 17.194], [3.796, 5.825, 17.963], [1.078, 6.18, 15.389], [2.405, 7.311, 14.558], [4.942, 4.712, 16.641], [6.736, 6.223, 13.736], [9.81, 6.506, 12.394], [4.568, 3.569, 18.167], [7.15, 9.082, 16.873], [7.905, 4.015, 15.406]]}, "structure_after_r2SCAN": {"cell_angstrom": [10.5, 10.5, 29.0], "elements": "Si Si Si O O O O O Si O O O O O O O O O Si O Si O O O Si O O O O O Si O Si O O Si Si O Si Si Si O O O Si O O O Si O O Si O Si Si O O O O O O O O Si O O O Si Si O Si Si Hf O O Hf Hf O Hf O O O O O O Hf O Hf O Hf Hf O O Hf Hf O O O O Hf O O Hf O O O O Hf Hf Hf O Hf O O O O O Hf O O O O O Hf O Hf Hf O Hf O O O Hf O Hf O O O O O Hf O O O O O O O O O O Mg O Mg Mg O O W O O O W W W O O O Mg", "tags": "101000110010010110110100101010110101100011110110011011010001100101011000122122212221121222221212122211121121112211112121112121221111222221211121111111111111111111111111", "positions_angstrom": [[3.447, 9.398, 12.423], [5.356, 6.507, 5.729], [5.654, 1.442, 9.032], [4.18, 5.397, 5.568], [1.628, 4.806, 5.496], [1.114, 8.47, 7.663], [4.888, 2.044, 10.33], [5.698, 6.593, 12.126], [8.049, 5.33, 5.941], [6.78, 2.412, 8.394], [0.37, 1.682, 12.891], [6.089, 2.103, 5.877], [2.906, 4.525, 7.792], [2.941, 2.116, 12.139], [0.042, 10.028, 5.864], [9.137, 1.404, 9.793], [3.571, 8.076, 11.48], [6.75, 5.894, 5.136], [2.891, 5.612, 9.053], [4.53, 10.524, 11.984], [1.043, 8.726, 6.071], [5.424, 7.773, 9.721], [2.514, 9.02, 5.512], [9.442, 9.755, 8.197], [0.15, 1.751, 9.34], [4.476, 9.098, 7.415], [1.985, 10.165, 12.324], [7.927, 3.803, 6.449], [9.256, 8.822, 13.757], [8.487, 1.21, 6.646], [0.219, 4.557, 10.076], [1.17, 1.105, 10.404], [0.017, 8.71, 8.821], [10.358, 4.182, 11.592], [3.513, 2.834, 5.855], [1.622, 1.191, 11.931], [8.012, 0.423, 10.506], [0.571, 7.324, 5.41], [4.574, 1.642, 6.228], [4.758, 7.742, 8.249], [4.485, 1.652, 11.849], [0.68, 8.941, 10.258], [6.649, 0.233, 9.575], [5.5, 2.289, 12.952], [0.358, 5.767, 5.849], [0.644, 3.263, 9.295], [9.697, 8.416, 16.435], [5.62, 6.753, 7.312], [9.351, 6.058, 8.375], [1.449, 5.595, 9.84], [9.233, 4.974, 9.532], [4.083, 9.208, 5.834], [3.975, 5.604, 10.32], [9.45, 5.013, 12.637], [9.804, 0.37, 7.068], [9.57, 7.432, 9.143], [4.896, 7.964, 5.11], [0.142, 5.61, 7.47], [4.504, 1.344, 7.833], [8.651, 9.559, 11.073], [6.344, 3.603, 16.54], [0.369, 1.413, 7.773], [4.37, 0.25, 5.41], [4.649, 6.98, 10.935], [9.456, 5.36, 5.114], [9.972, 4.262, 14.001], [3.315, 7.041, 8.415], [9.815, 8.089, 17.998], [6.984, 1.645, 13.233], [8.207, 6.273, 7.261], [3.06, 4.377, 6.169], [7.349, 2.369, 6.858], [8.07, 9.634, 15.096], [9.803, 5.479, 23.753], [6.306, 8.286, 23.808], [9.833, 2.717, 18.008], [1.056, 9.437, 23.377], [9.805, 0.229, 23.754], [8.054, 4.186, 23.382], [8.418, 3.923, 18.741], [1.055, 7.967, 21.987], [1.053, 5.442, 21.795], [2.804, 5.479, 23.748], [9.835, 9.47, 18.98], [2.803, 6.72, 20.093], [2.805, 1.603, 22.278], [1.117, 1.631, 18.196], [8.057, 9.436, 23.382], [6.302, 3.036, 23.809], [6.304, 1.6, 22.284], [1.054, 4.187, 23.376], [8.052, 2.715, 21.995], [2.698, 4.14, 19.88], [2.806, 6.853, 22.278], [7.923, 5.554, 19.717], [4.563, 10.692, 21.796], [8.043, 1.428, 18.084], [2.806, 8.289, 23.804], [4.56, 5.443, 21.797], [4.555, 4.186, 23.379], [3.574, 8.919, 13.951], [9.306, 3.143, 16.204], [1.071, 0.31, 19.66], [8.055, 7.966, 21.992], [6.562, 9.443, 19.654], [6.866, 0.37, 14.206], [8.054, 5.44, 21.798], [4.55, 10.404, 19.599], [10.133, 8.488, 11.936], [6.362, 2.665, 18.509], [4.557, 7.967, 21.99], [9.802, 1.6, 22.281], [3.37, 6.21, 13.844], [2.848, 1.287, 20.199], [2.496, 9.488, 19.282], [6.207, 6.697, 20.021], [8.054, 10.69, 21.799], [6.469, 8.039, 18.127], [6.304, 5.477, 23.756], [0.664, 4.342, 18.021], [9.791, 1.414, 20.14], [3.37, 4.46, 15.871], [1.053, 10.692, 21.794], [1.14, 5.51, 19.609], [9.808, 8.288, 23.805], [8.108, 0.196, 19.646], [4.558, 9.437, 23.379], [1.052, 2.716, 21.987], [2.821, 7.838, 18.122], [5.67, 5.298, 14.72], [6.438, 1.419, 20.183], [9.815, 6.096, 20.26], [6.306, 6.85, 22.282], [4.555, 2.717, 21.989], [9.804, 6.852, 22.28], [6.305, 0.227, 23.757], [2.806, 0.229, 23.747], [1.164, 8.006, 13.327], [2.803, 3.039, 23.802], [4.602, 8.763, 18.325], [4.402, 5.192, 19.705], [4.738, 1.299, 18.28], [9.805, 3.038, 23.806], [8.202, 6.07, 14.886], [9.522, 0.714, 15.124], [0.742, 7.289, 18.362], [1.102, 2.623, 15.34], [6.215, 4.176, 19.863], [2.748, 8.15, 16.236], [7.798, 5.081, 12.602], [7.57, 1.314, 11.783], [1.348, 4.528, 15.964], [8.446, 7.24, 18.467], [9.903, 7.213, 14.82], [2.947, 2.548, 18.638], [8.047, 2.652, 13.964], [6.74, 8.02, 14.18], [10.091, 2.296, 14.489], [6.063, 6.263, 17.144], [3.764, 6.027, 17.874], [1.074, 6.33, 15.348], [2.402, 7.451, 14.507], [4.939, 4.889, 16.556], [6.754, 6.328, 13.679], [9.788, 6.575, 12.398], [4.55, 3.763, 18.113], [7.163, 9.265, 16.851], [7.878, 4.117, 15.306]]}, "run_times": ["melt and quench of 2 cells with the learned potential PET-MAD, 64 runs (168 atoms): 2,163 to 6,279 s each on 4 vCPUs (AMD EPYC, Intel Xeon).", "r²SCAN relaxation, 128 runs (168 atoms): 108 to 1,215 s each on 16 vCPUs (AMD EPYC, Intel Xeon).", "HSE06 single point, 4 runs (168 atoms): 489 to 774 s each on 16 vCPUs (AMD EPYC)."]}